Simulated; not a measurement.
{"reaction": "MoO2Et2 → MoO2Et + Et", "what": "Loss of Et from diethyldioxomolybdenum as a radical, in the gas", "ligands": {"Et": "ethyl"}, "about": "Each species is calculated as one uncharged molecule in vacuum, in its lowest form found, whatever its form in a real solid, liquid or vapour. Molecules are chosen to fill series, and some have never been made.", "series": ["Loss of Et from MO2Et2 as a radical, in the gas", "Loss of X from MoO2X2 as a radical, in the gas"], "method": {"program": "The DFT code, in Gaussian basis sets, with all electrons and scalar relativity (X2C).", "structures": "Shapes, conformers and spins were searched with the learned potential OrbMol-v2. The lowest few of each spin were then relaxed in PBE0-D3(BJ), which also gave the harmonic vibrations. That used x2c-TZVPPall on C and H, and the energies' basis on other atoms.", "energies": "Single points on those structures, each with a search for lower electronic states, in x2c-TZVPPall (quadruple zeta from K on) with added diffuse functions, and with no counterpoise correction. Open shells are unrestricted, and so is a singlet where that lowers it. Each species has the spin that is lowest in ωB97M-V, which is the main method. ωB97M(2) is a double hybrid. Its second-order term can fail badly for a partly filled d shell, above all in the first row.", "CCSD(T)": "On restricted Hartree–Fock orbitals, in x2c-TZVPPall, plus MP2's change on going to x2c-QZVPPall with added diffuse functions. Hf to Hg instead have cc-pwCVTZ-PP and cc-pwCVQZ-PP, with core potentials. The valence is correlated, with any shells just under it, and the rest is frozen. It isn't extrapolated to a complete basis.", "thermal_terms": "An ideal gas at 1 bar, of rigid rotors with PBE0-D3(BJ)'s unscaled harmonic vibrations. The entropy of modes under about 100 cm⁻¹ is damped by Grimme's formula. Only one conformer counts, so entropies and free energies of floppy molecules are rough. All the methods share these terms, and the spin–orbit shift.", "charges_and_bond_orders": "Intrinsic charges and spin populations come from the DFT code's own form of intrinsic atomic orbitals, and bond orders are Wiberg–Mayer indices in similar orbitals.", "spin_orbit_coupling": "Its shift is that of self-consistent two-component PBE0, in a triple-zeta basis with spin–orbit core potentials on heavy atoms. A light degenerate radical has its first-order lowering instead, and a free F, Cl or Br atom has its hydride's shift plus that lowering (an atom's from the DFT code's built-in PBE atom)."}, "check_against_measurements": "On 30 measured transition metals' bond enthalpies (nearly all to F, Cl or methyl, and none of them to Zr or Hf), ωB97M-V is off by a mean of 18 kJ/mol (4.8%), and passes the marks that were set beforehand. Its changes between like molecules are 23% off, and 47 of the 49 clear ones have the right sign. The other methods' mean errors are PBE0-D3(BJ) 3.7%, r²SCAN-D4 6.2%, ωB97M(2) 5.3%, CCSD(T) 3.8% on 25. CCSD(T)'s leaves out 1 case with a free Cu atom or opposed spins, withheld by a rule made after this check showed that such values can be far off.", "check_of_the_search": "Of 139 random reactions that were searched again, with 2.5 times the effort and other random starts, 0 of 263 species and 2 of 32 saddles came out over 4 kJ/mol lower. The largest fall in a barrier was 41 kJ/mol (13%). The reaction enthalpies moved by a mean of 0.1 kJ/mol (0.04%). That leaves out 1 whose repeat hadn't ended.", "products_less_reactants": {"enthalpy_at_298_K_kJ_per_mol": {"ωB97M-V": 254.9, "PBE0-D3(BJ)": 253.8, "r²SCAN-D4": 248.6, "ωB97M(2)": 266.3, "CCSD(T)": 263.9}, "agreement": "The 5 values agree on its sign. They span 18 kJ/mol, or 7% of ωB97M-V's.", "its_parts_kJ_per_mol": {"ωB97M-V electronic energy": 268.3, "spin–orbit shift": 0.1, "PBE0-D3(BJ) zero-point energy": -15.2, "heating to 298 K": 1.7}, "PBE0-D3(BJ)_entropy_at_298_K_J_per_mol_K": 178, "ωB97M-V_Gibbs_energy_at_1_bar_kJ_per_mol": {"298 K": 202, "500 K": 164, "700 K": 127}, "D3(BJ)_dispersion's_part_of_PBE0's_value_kJ_per_mol": 13.8}, "the_broken_bond_in_PBE0-D3(BJ)": {"ligand": "Et", "distances_Å": {"Mo–C": 2.105}, "bond_order": 0.81, "relaxed_force_constant_N_per_m": 221, "ligand's_intrinsic_charge_e": -0.26, "ligand's_Bader_charge_e": -0.32, "electronic_energy_to_part_the_unrelaxed_fragments_kJ_per_mol": 325, "their_relaxation_afterwards_kJ_per_mol": {"the rest": -29, "the ligand": -28}}, "ceilings_on_the_rate": {"method": "A rough ceiling, as no path was searched: the equilibrium constant, times the rate at which the two products would rejoin if every collision of hard spheres 5 Å across did so, and at most kT/h. A barrier to rejoining, a change of spin or the need to line up makes the real rate lower, perhaps by powers of ten. It's the forward rate alone, in the high-pressure limit, so a small molecule at a reactor's pressure can be far slower, and a surface far faster. The rates aren't checked against measurements, and an error of 10 kJ/mol changes one 8-fold at 300 °C. The methods share their entropies, whose error can be tenfold too, and isn't in the spread.", "200 °C": {"log10_of_the_rate_per_s": {"ωB97M-V": -8.8, "PBE0-D3(BJ)": -8.7, "r²SCAN-D4": -8.1, "ωB97M(2)": -10.0, "CCSD(T)": -9.8}, "spread_across_methods_in_powers_of_ten": 2.0, "in_ωB97M-V": {"set_by": "the products' parting", "ΔH_kJ_per_mol": 254, "log10_of_the_prefactor_of_exp(−ΔH/RT)_per_s": 19.2}}, "300 °C": {"log10_of_the_rate_per_s": {"ωB97M-V": -3.9, "PBE0-D3(BJ)": -3.8, "r²SCAN-D4": -3.3, "ωB97M(2)": -4.9, "CCSD(T)": -4.7}, "spread_across_methods_in_powers_of_ten": 1.6, "in_ωB97M-V": {"set_by": "the products' parting", "ΔH_kJ_per_mol": 253, "log10_of_the_prefactor_of_exp(−ΔH/RT)_per_s": 19.2}}, "400 °C": {"log10_of_the_rate_per_s": {"ωB97M-V": -0.4, "PBE0-D3(BJ)": -0.3, "r²SCAN-D4": 0.1, "ωB97M(2)": -1.3, "CCSD(T)": -1.1}, "spread_across_methods_in_powers_of_ten": 1.4, "in_ωB97M-V": {"set_by": "the products' parting", "ΔH_kJ_per_mol": 252, "log10_of_the_prefactor_of_exp(−ΔH/RT)_per_s": 19.1}}}, "species": [{"species": "MoO2Et2", "name": "diethyldioxomolybdenum", "formula": "C4H10MoO2", "spin": "singlet", "starts_relaxed": {"by the learned potential": 32, "by DFT, until clearly higher": 3}, "in_PBE0-D3(BJ)": {"bonds_to_the_centre": [{"ligand": "O", "count": 2, "distances_Å": {"Mo–O": 1.676}, "bond_order": 1.84, "relaxed_force_constant_N_per_m": 831, "ligand's_intrinsic_charge_e": -0.54}, {"ligand": "Et", "count": 2, "distances_Å": {"Mo–C": 2.105}, "bond_order": 0.81, "relaxed_force_constant_N_per_m": 221, "ligand's_intrinsic_charge_e": -0.26}], "angles_degrees": {"C–Mo–C": [113], "C–Mo–O": [107, 109], "O–Mo–O": [111]}, "centre's_charge_e": {"intrinsic": 1.6, "Bader": 2.33}, "dipole_moment_D": 4.1, "highest_filled_level_eV": -7.96, "orbital_gap_eV": 5.48, "zero_point_energy_kJ_per_mol": 354.0, "entropy_at_298_K_J_per_mol_K": 421, "strongest_harmonic_infrared_bands_[cm⁻¹,km/mol]": [[552, 36], [1009, 64], [1019, 174], [1046, 142], [3029, 36]], "atoms_Å": "Mo 0.000 0.000 0.000; O -0.608 1.416 -0.657; O 0.126 -1.188 -1.175; C 1.735 1.337 1.973; C 1.915 0.435 0.757; H 1.334 2.313 1.692; H 1.061 0.905 2.720; H 2.687 1.508 2.483; H 2.374 -0.525 1.020; H 2.542 0.900 -0.006; C -0.633 -1.844 2.218; C -1.329 -0.711 1.469; H -1.232 -2.183 3.067; H -0.463 -2.707 1.571; H 0.336 -1.541 2.627; H -2.268 -1.039 1.017; H -1.558 0.137 2.124"}}, {"species": "MoO2Et", "name": "ethyldioxomolybdenum", "formula": "C2H5MoO2", "spin": "doublet", "⟨S²⟩_in_ωB97M-V": 0.754, "starts_relaxed": {"by the learned potential": 24, "by DFT, until clearly higher": 1}, "in_PBE0-D3(BJ)": {"bonds_to_the_centre": [{"ligand": "O", "count": 2, "distances_Å": {"Mo–O": 1.686}, "bond_order": 1.82, "relaxed_force_constant_N_per_m": 787, "ligand's_intrinsic_charge_e": -0.59}, {"ligand": "Et", "count": 1, "distances_Å": {"Mo–C": 2.104}, "bond_order": 0.78, "relaxed_force_constant_N_per_m": 228, "ligand's_intrinsic_charge_e": -0.19}], "angles_degrees": {"C–Mo–O": [112], "O–Mo–O": [117]}, "centre's_charge_e": {"intrinsic": 1.37, "Bader": 2.04}, "centre's_intrinsic_spin_population": 0.95, "dipole_moment_D": 5.46, "highest_filled_level_eV": -6.49, "orbital_gap_eV": 3.7, "zero_point_energy_kJ_per_mol": 183.0, "entropy_at_298_K_J_per_mol_K": 344, "strongest_harmonic_infrared_bands_[cm⁻¹,km/mol]": [[982, 311], [1030, 93], [1044, 13], [1612, 16], [2327, 31]], "atoms_Å": "Mo 0.000 0.000 0.000; O -0.171 0.946 -1.386; O -1.409 -0.593 0.712; C 2.204 -0.726 0.766; C 1.441 -1.511 -0.259; H 1.640 0.229 1.134; H 2.365 -1.240 1.711; H 3.131 -0.284 0.406; H 1.115 -2.495 0.065; H 1.888 -1.534 -1.248"}}, {"species": "Et", "name": "ethyl radical", "formula": "C2H5", "smiles": "[CH2]C", "spin": "doublet", "⟨S²⟩_in_ωB97M-V": 0.753}], "run_times": ["search over shapes, conformers and spins, with the learned potential OrbMol-v2, 3 runs (7 to 17 atoms): 14 to 120 s each on 4 vCPUs (AMD EPYC, Intel Xeon).", "PBE0-D3(BJ) relaxations and vibrations, in the DFT code (17 atoms): 266 s on 8 vCPUs (AMD EPYC).", "single points in four functionals, with PBE0's charges and bond orders, in the DFT code (17 atoms): 87 s on 8 vCPUs (AMD EPYC).", "PBE0-D3(BJ) relaxations and vibrations, in the DFT code, 2 runs (7 to 10 atoms): 20 to 143 s each on 4 vCPUs (AMD EPYC).", "single points in four functionals, with PBE0's charges and bond orders, in the DFT code, 2 runs (7 to 10 atoms): 19 to 67 s each on 4 vCPUs (AMD EPYC).", "PBE0 single points without and with spin–orbit coupling, in the DFT code, 3 runs (7 to 17 atoms): 6 to 31 s each on 4 vCPUs (AMD EPYC).", "CCSD(T) in a triple-zeta basis, and MP2 in a quadruple-zeta one, in the DFT code, 2 runs (10 to 17 atoms): 230 to 298 s each on 16 vCPUs (AMD EPYC, Intel Xeon).", "CCSD(T) in a triple-zeta basis, and MP2 in a quadruple-zeta one, in the DFT code (7 atoms): 9 s on 4 vCPUs (AMD EPYC).", "PBE0-D3(BJ) single points of the two unrelaxed fragments, in the DFT code (10 atoms): 8 s on 4 vCPUs (AMD EPYC)."]}